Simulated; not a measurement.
{"formula": "Ta2FeB2", "space_group": "P4/mbm", "property": "magnetic ground state among collinear orders", "method": {"name": "r²SCAN", "program": "dft", "known_error": "On metals of V to Ni other than oxides and halides in our tests, it told rightly whether a magnet has a net moment or is an antiferromagnet in 82 of 96, made strong magnets' net moments 14% too large on average, and gave moments to 13 of 22 that have no magnetic order."}, "notes": ["The moments are spins alone, and a site's is that within a sphere whose radius is about 0.4 of its atom's shortest bond.", "The values with spin–orbit coupling rest on a further run, with no atom moved and the spins started along c. All the others leave it out.", "r²SCAN can give a metal moments that are too large, or that the real one lacks, and can choose the wrong order."], "caution": "Some of these results are doubtful; see the notes after them.", "values": {"magnetic_order": "antiferromagnetic", "kind_of_order_is_decided_in_this_method": true, "net_moment_μB_per_formula_unit": 0.0, "site_moments_μB": {"Fe": [2.19, -2.19]}, "with_spin_orbit": {"sizes_of_spin_moments_μB": {"Fe": 2.19}}, "without_it_on_the_same_k_points": {"sizes_of_spin_moments_μB": {"Fe": 2.19}}, "list_of_orders": [{"order": "the ground state's order (spins opposed in none of the Fe–Fe pairs at 3.23 Å, all at 4.17 Å and none at 5.90 Å)", "energy_meV_per_magnetic_atom": -48}, {"order": "spins opposed in none of the Fe–Fe pairs at 3.23 Å, half at 4.17 Å and all at 5.90 Å", "energy_meV_per_magnetic_atom": -28}, {"order": "spins opposed in half of the Fe–Fe pairs at 3.23 Å, none at 4.17 Å and none at 5.90 Å", "energy_meV_per_magnetic_atom": -27}, {"order": "spins opposed in half of the Fe–Fe pairs at 3.23 Å, all at 4.17 Å and none at 5.90 Å", "energy_meV_per_magnetic_atom": -19.6}, {"order": "spins opposed in all of the Fe–Fe pairs at 3.23 Å, none at 4.17 Å and none at 5.90 Å", "energy_meV_per_magnetic_atom": -5.8}, {"order": "parallel spins", "energy_meV_per_magnetic_atom": 0}]}, "structure": {"cell": {"a": 5.884, "c": 3.252}, "sites": [["Ta", "4g", 0.1811, 0.6811, 0], ["Fe", "2b", 0, 0, 0.5], ["B", "4h", 0.3916, 0.8916, 0.5]], "relaxed_in": "r²SCAN", "starting_structure": "a calculated one from the Materials Project"}, "ground_state": {"method": "r²SCAN", "program": "dft", "energy_above_hull_meV_per_atom": 0}, "notes_on_the_results": {"notes": ["By their coarse meshes of k-points, the list's energies can be several meV off.", "Spins are parallel out to 3.25 Å, and opposed in all of the Fe–Fe pairs at 4.16 Å and in all at 5.28 Å. The spins form alternating (100) layers, 2.9 Å apart.", "This is the lowest state found from 16 collinear starts. The list's distances and energies, per Fe, are from rougher runs with fewer k-points, on the structure relaxed from parallel spins. With the two compared states relaxed and with the full k-points, this state lies 52 meV per Fe below parallel spins. The list leaves out further states, from −19.2 up."]}}